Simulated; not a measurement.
{"formula": "Co5GaAl2B2", "space_group": "P4/mbm", "property": "altermagnetism and spin splitting", "method": {"name": "r²SCAN", "program": "The DFT code and BoltzTraP2 26.3.1", "known_error": "Its classing of a given order agreed with a second analysis for all 137 antiferromagnets in our tests, and r²SCAN overstated the largest splitting by 40% in the one metal that we set against photoemission (Yang et al., arXiv:2405.12575)."}, "notes": ["The remaining notes are on the crystal's structure and ground state.", "r²SCAN puts the magnetic metals Cr, Fe and Co too low in energy beside many of their compounds, so one that has been made can seem unstable, most of all where that element is among its competing phases."], "caution": "Some of these results are doubtful; see the notes after them.", "structure": {"cell": {"a": 8.484, "c": 2.789}, "sites": [["Co", "2c", 0, 0.5, 0.5], ["Co", "8j", 0.0721, 0.2172, 0.5], ["Ga", "2a", 0, 0, 0], ["Al", "4g", 0.175, 0.675, 0], ["B", "4g", 0.3762, 0.8762, 0]], "relaxed_in": "r²SCAN", "starting_structure": "a calculated one from the Alexandria database"}, "values": {"is_altermagnet": true, "largest_spin_moment_within_a_sphere_μB": 0.47, "wave_type": "d", "mean_splitting_in_the_top_1_eV_of_filled_states_eV": 0.026, "mean_splitting_in_the_bottom_1_eV_of_empty_states_eV": 0.035, "largest_splitting_in_those_filled_states_eV": 0.33, "largest_spin_polarisation_of_a_current_percent": 9, "is_clearly_below_other_sorts_of_order": false, "best_other_order_less_best_altermagnet_meV_per_magnetic_atom": -0.2}, "ground_state": {"method": "r²SCAN", "program": "dft", "energy_above_hull_meV_per_atom": 18, "magnetic_order": "antiferromagnetic"}, "notes_on_the_results": {"notes": ["In the calculated order, spins are opposed in all of the Co1–Co2 pairs at 2.48 Å and in none of the Co2–Co2 pairs at 2.53 Å. An element's sites are numbered as they come in the structure. The real crystal's pattern can be another.", "It is an altermagnet, of d-wave type. No translation or inversion takes one spin's atoms to the other's, but a fourfold rotation does. So the two spins' bands are split, with a sign that changes across two surfaces through Γ. Of the orders that were searched, the best that isn't an altermagnet lies within 4 meV per Co of it, which is too close to rank. That compares the best order of each sort on the structure and k-points of the search's rougher runs, and so leaves out what each gains by relaxing. An order that alternates from cell to cell is no altermagnet. For each of the 5 distinct ways to double the cell, the one that is most like this order was also run, with no atom moved from this order's own relaxed structure. The lowest of those, which alternates across the (100) planes, lies within 4 meV per Co of it, which is too close to rank. The energy that is given for the best other order counts the lowest of the doubled cells too.", "The splittings leave out spin–orbit coupling, and are between each band and the same band of the other spin at its k-point. A mean splitting is over a mesh of 1,009 k-points that is skewed to keep off the planes where symmetry allows no splitting. The largest splitting found in the top 1 eV of the filled states is 0.33 eV, between −0.34 and −0.01 eV from the Fermi level, at a point near k = (0.17, 0.14, 0.49). Bands are paired in order of energy, which understates a splitting where they cross. By BoltzTraP2, at 300 K and with one relaxation time for both spins, a current is polarised by up to 9%, one way along [1 1 0] and the other way along [1 −1 0]. Here k is in the reciprocal axes of the conventional cell.", "The remaining notes are on the crystal's structure and ground state.", "DFT often gives a metal weak moments that the real one lacks, so this one's may not be real."]}, "run_times": {"this_property": ["r²SCAN single point with band energies, 2 runs (20 atoms, 450 k-points, bands at 252 k-points, spin-polarised): 41 to 61 s each on 16 vCPUs.", "BoltzTraP2, band interpolation and Boltzmann transport for one spin (20 atoms, 12 bands, 610 irreducible k-points): 5 s on 16 vCPUs (Intel Xeon).", "r²SCAN single point, 9 runs (spin-polarised): from 18 s (20 atoms, 320 k-points) to 2.7 min (40 atoms, 160 k-points) on 16 vCPUs, summing to 14 min.", "Together these used 4.3 vCPU-hours."]}}